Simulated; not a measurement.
{"formula": "Sr6HfO8", "space_group": "Fm-3m", "property": "refractive index and optical absorption", "method": {"name": "r²SCAN by independent particles, moved to HSE06's gap, without excitons, local fields, phonons or spin–orbit coupling", "program": "dft", "known_error": "In our tests on 54 crystals with direct gaps over 1.2 eV, it missed the refractive index measured below the gap by 3% on average, while Abbe numbers were about a quarter too high, and absorption near the edge was often only half the measured."}, "notes": ["The remaining notes are on the crystal's structure and ground state.", "The gap in r²SCAN is typically 20 to 30% too narrow, by our tests."], "structure": {"cell": {"a": 10.133}, "sites": [["Sr", "24d", 0, 0.25, 0.25], ["Hf", "4a", 0, 0, 0], ["O", "8c", 0.25, 0.25, 0.25], ["O", "24e", 0.2098, 0, 0]], "relaxed_in": "r²SCAN", "starting_structure": "a calculated one, made by putting other elements into a structure from the Materials Project or the Crystallography Open Database and relaxing it with the learned potential PET-OMat"}, "values": {"refractive_index_at_long_wavelengths": 1.81, "electronic_permittivity": 3.26, "refractive_index_at_589_nm": 1.84, "abbe_number": 39, "onset_of_direct_absorption_at_1_per_μm_eV": 5.13, "onset_above_band_gap_eV": 0.01, "onset_of_direct_absorption_at_10_per_μm_eV": 5.62, "direct_absorption_at_589_nm_per_μm": 0, "efficiency_of_an_ideal_solar_cell_0.5_μm_thick_by_direct_absorption_percent": 0.0}, "ground_state": {"method": "r²SCAN", "program": "dft", "energy_above_hull_meV_per_atom": 24, "magnetic_order": "none"}, "notes_on_the_results": {"notes": ["Every transition is moved up by 0.98 eV, which makes the least direct gap 5.12 eV, as in HSE06. That is also its band gap.", "The transition across r²SCAN's least direct gap, at Γ, is allowed: its Kane energy 2|p|²/m is 4.2 eV, as a mean over polarisations. That is summed over the 3 transitions within about 0.03 eV of the lowest.", "Up to 12 eV, the mean ε₂, smoothed, has 5 peaks, of which the lowest in energy and the most prominent are 2.4 at 6.4 eV, 2.6 at 8.0 eV, 3.7 at 8.7 eV and 3.8 at 10.6 eV.", "The onsets share the error of HSE06's gap. In our tests on crystals other than halides to which it gave 4 to 6 eV, HSE06 missed 14 measured band gaps by 0.4 eV on average, nearly always too narrow, and 28 edges of absorption by as much, either way."]}, "run_times": {"this_property": ["HSE06 single point with band energies (15 atoms, 3×3×3 k-mesh, bands at 1 k-point): 13 s on 16 vCPUs (AMD EPYC).", "r²SCAN single point with independent-particle optics, 2 runs (15 atoms, 4×4×4 k-mesh): 7 s (1 k-point for the optics, 64 empty bands) and 57 s (88 empty bands) on 4 vCPUs (AMD EPYC).", "Together these used 7.7 vCPU-minutes."]}}